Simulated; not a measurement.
{"formula": "Co3S4", "space_group": "Fd-3m", "property": "surface energy and band edges", "of": {"face": "(1 0 0)", "termination": "half a plane of Co, with 2 S at 1.07 Å beneath it as cut"}, "method": {"name": "r²SCAN on a slab", "program": "dft", "known_error": "Magnets with a gap are untested, and on ten faces of other crystals ionisation energies were on average 0.8 eV too low in r²SCAN and 0.4 eV off in HSE06, and up to 1.7 and 1.1 too low."}, "notes": ["Those differ slightly, which adds to the error of any difference between the runs, and can by itself fail a check.", "The slab was started in the crystal's magnetic order, and no other was tried at the face.", "The band edges given are the crystal's own.", "The surface stress is rough: in our test on one face of a metal, it went from 0.8 to 1.9 N/m with the mesh and the thickness.", "The moments are sizes, for each element's outermost atoms, however deep those lie. Each is within a sphere whose radius is about 0.4 of its atom's shortest bond, so a change in that bond at the face changes the value by that alone.", "The cut leaves half of one plane on each side, and a face that ends in a whole plane can have very different values.", "The cut breaks 13.4 Co–S (2.24 to 2.26 Å) bonds per nm², for the two new faces together.", "The slab's atoms weren't shaken in DFT, so any distortion that orders the orbitals at the face may have been missed. In our tests with a U on six faces whose ions have a choice of orbitals, shaking lowered two surface energies, by 12 and 23%.", "The slab is bare and stoichiometric. A learned potential (PET-OMat) chose its cut and starting positions, from which r²SCAN relaxed it, with its middle held. A reconstruction may have been missed.", "The remaining notes are on the crystal's structure and ground state.", "r²SCAN's large moments can open a gap in a chalcogenide or pnictide of Fe, Co or Ni that is really a metal, as FeSe is, though a real gap may also be over twice as wide.", "r²SCAN can choose the wrong magnetic order, or give one to a crystal that really has none."], "caution": "Some of these results are doubtful; see the notes after them.", "structure": {"origin_choice": 2, "cell": {"a": 9.446}, "sites": [["Co", "8a", 0.125, 0.125, 0.125], ["Co", "16d", 0.5, 0.5, 0.5], ["S", "32e", 0.2618, 0.2618, 0.2618]], "relaxed_in": "r²SCAN", "starting_structure": "a measured one from the Crystallography Open Database", "slab": {"atoms": 140, "thickness_A": 23.6, "surface_cell": {"a": 9.45, "b": 9.45, "gamma": 90.0}}}, "values": {"surface_energy_J_per_m2": 0.92, "ionisation_energy_eV": 5.78, "electron_affinity_eV": 5.3, "work_function_eV": 5.38, "gap_at_face_eV": 0.0, "tensile_surface_stress_averaged_over_directions_N_per_m": -0.4, "outer_atoms_move_out_from_slab_middle_A": {"Co": -1.9}, "moment_within_spheres_of_topmost_atoms_μB": {"Co": 1.81}, "their_moment_within_spheres_in_the_crystal_μB": {"Co": 2.0}}, "ground_state": {"method": "r²SCAN", "program": "dft", "energy_above_hull_meV_per_atom": 0, "magnetic_order": "antiferromagnetic"}, "notes_on_the_results": {"notes": ["Relaxing forms new Co–S bonds of 2.30 Å in place of severed ones.", "It moves Co atoms by up to 1.9 Å, so the values are of a face that has rearranged, and may no longer end as it was cut.", "The slab has no gap. That may be because its faces have states of their own, but also because its d or f electrons have filled other orbitals than in the crystal, so all its values are doubtful.", "A calculation of the band edges in HSE06 failed.", "Another cut of this face gives 0.95 J/m², as the mean of its two sides.", "Another cut of this face gives 0.93 J/m², as the mean of its two sides."]}, "run_times": {"this_property": ["The learned potential PET-OMat, first guess at the structure, which DFT may not use (14 atoms): 10 s on 4 vCPUs (AMD EPYC).", "The learned potential PET-OMat, screening and relaxations of candidate slabs, 4 runs: from 61 s (at most 96 atoms, 1 face) to 4.6 min (at most 96 atoms, 7 faces) on 16 vCPUs (Intel Xeon), summing to 11 min.", "r²SCAN single point, 24 runs (spin-polarised): from 24 s (42 atoms, 9 k-points, cell with vacuum) to 18 min (84 atoms, 15 k-points, cell with vacuum) on 16 vCPUs (AMD EPYC), summing to 2.2 h.", "r²SCAN single point, 2 runs (14 atoms, spin-polarised): 58 s (200 k-points) and 69 s (180 k-points) on 4 vCPUs (AMD EPYC).", "r²SCAN single point, 7 runs (spin-polarised, cell with vacuum): from 8.3 min to 29 min (both of those: 84 atoms, 45 k-points) on 32 vCPUs, summing to 1.8 h.", "r²SCAN relaxation in a fixed cell, 15 runs (spin-polarised, cell with vacuum): from 1.8 min (42 atoms, 16 k-points, 8 steps) to 17 min (84 atoms, 24 k-points, 7 steps) on 16 vCPUs (AMD EPYC), summing to 1.7 h.", "r²SCAN relaxation in a fixed cell, 2 runs (spin-polarised, cell with vacuum): 7.3 min (84 atoms, 24 k-points, 6 steps) and 10 min (140 atoms, 18 k-points, 5 steps) on 32 vCPUs (AMD EPYC).", "HSE06 single point with band energies (14 atoms, 3×3×3 k-mesh, bands at 3 k-points, spin-polarised): 58 s on 16 vCPUs (AMD EPYC).", "r²SCAN single point with band energies, 2 runs (14 atoms, bands at 1 k-point, spin-polarised): 7 s (3×3×3 k-mesh) and 16 s (5×5×5 k-mesh) on 4 vCPUs (AMD EPYC).", "HSE06 single point, with its SCF unconverged, 2 runs (42 atoms, 9 k-points, spin-polarised, cell with vacuum): 7.1 to 15 min each on 16 vCPUs (AMD EPYC).", "HSE06 single point, with its SCF unconverged, 5 runs (spin-polarised, cell with vacuum): from 6.1 min (56 atoms, 6 k-points) to 47 min (84 atoms, 9 k-points) on 32 vCPUs, summing to 94 min.", "HSE06 single point, out of memory (84 atoms, 9 k-points, spin-polarised, cell with vacuum): 53 s on 32 vCPUs (AMD EPYC).", "HSE06 single point, unfinished, 3 runs (6 k-points, spin-polarised, cell with vacuum): from 5.0 h (84 atoms) to 5.0 h (56 atoms) on 32 vCPUs (AMD EPYC), summing to 15 h.", "HSE06 single point (56 atoms, 6 k-points, spin-polarised, cell with vacuum): 5.0 h on 32 vCPUs (AMD EPYC).", "r²SCAN relaxation in a fixed cell (84 atoms, 24 k-points, spin-polarised, cell with vacuum, 5 steps): 70 min on 32 vCPUs (AMD EPYC).", "r²SCAN single point (84 atoms, 45 k-points, spin-polarised, cell with vacuum): 1.7 h on 32 vCPUs (AMD EPYC).", "Together these used 919 vCPU-hours.", "These runs were for 6 cuts of its faces together."]}}